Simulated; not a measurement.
{"formula": "FeAl", "space_group": "Pm-3m", "property": "the elastic constants, and the bulk, shear and Young's moduli", "method": {"name": "small strains, starting from the crystal as relaxed in revPBE+D3", "program": "our DFT code", "run_in": "revPBE+D3", "as_run": ["Our DFT code strained the relaxed crystal, in revPBE+D3."], "in_general": "The cell is strained slightly along each independent direction, its atoms are relaxed, and the elastic constants are read from the stresses, in the ground state's own method and magnetic order. The moduli are Hill's means for a dense polycrystal at 0 K. They say how a perfect crystal gives at first, and nothing of when it yields or breaks. Our DFT code, VASP or ABINIT gives the forces and stresses, and our own scripts fit the constants to them. Outside our DFT code they also relax the atoms, and they correct VASP's stress for its cutoff."}, "notes": ["Our DFT code strained the relaxed crystal, in revPBE+D3."], "structure": {"cell": {"a": 2.832}, "sites": [["Fe", "1a", 0, 0, 0], ["Al", "1b", 0.5, 0.5, 0.5]], "relaxed_in": "revPBE+D3", "starting_structure": "a measured one from the Crystallography Open Database"}, "values": {"bulk_modulus_in_GPa": 195, "shear_modulus_in_GPa": 115, "Young's_modulus_in_GPa": 288}, "notes_on_the_results": {"notes": ["Elastic constants in GPa (atoms relaxed under strains of about 2%): C₁₁ = 285, C₁₂ = 150, C₄₄ = 163.", "A polycrystal, by Hill's mean: bulk modulus 195 GPa, shear modulus 115 GPa, Young's modulus 288 GPa, Poisson's ratio 0.25."]}, "run_times": {"this_calculation": ["Our DFT code, revPBE+D3 relaxation in a fixed cell for the elastic constants, 2 runs (2 atoms, 29×29×29 k-mesh, spin-polarised, 1 step): 19 to 29 s each on 16 vCPUs (Intel Xeon).", "Our DFT code, revPBE+D3 relaxation in a fixed cell for the elastic constants (2 atoms, 29×29×29 k-mesh, spin-polarised, 1 step): 7 s on 4 vCPUs (AMD EPYC).", "Together these used 13 vCPU-minutes."]}}